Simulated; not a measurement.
{"formula": "Ti4FeSb2", "space_group": "I4/mcm", "property": "relaxed structure and formation energy", "method": {"name": "r²SCAN", "program": "dft", "known_error": "On magnetic metals in our tests, it missed measured formation enthalpies by 0.08 eV per atom and volumes by 2% on average. Its competing phases and elements may have used any of our builds. Put on one zero, their energies agreed within 0.13 meV per atom in nine of ten, but about one magnetic run in fifty ended in another state."}, "notes": ["A learned potential took the relaxation's first steps, and DFT finished it. No distortion of lower symmetry was looked for, except any that an order of spins or orbitals brings, so the crystal may be unstable against one.", "The values with spin–orbit coupling rest on a further run, with no atom moved and the spins started along c. All the others leave it out.", "The hull is built from a list of measured and predicted phases of these elements, in the same method. Most of those were relaxed by a learned potential and then loosely by DFT, which in a few left the potential's cell as it was.", "In our tests the cohesive energies of 22 transition metals missed by 0.4 eV per atom on average, and a compound carries its elements' errors in proportion.", "The states at the Fermi level are averaged over about 0.1 eV.", "The formation energy is relative to ω-Ti (lower in r²SCAN than its usual form), ferromagnetic bcc Fe and rhombohedral Sb.", "Our list of phases has no other structure of this formula, so none was compared.", "r²SCAN puts the magnetic metals Cr, Fe and Co too low in energy beside many of their compounds, so one that has been made can seem unstable, most of all where that element is among its competing phases. In our tests, the formation energies of CoSb, Co₂P, Zr₂Co, HfCo₂, FeGe, FeSi and Cr₃Si lay about 0.1 to 0.2 eV per atom above measured ones, but those of Pt's alloys with Cr or Fe (CrPt₃, FePt, FePt₃ and Fe₃Pt) lay about as far below.", "r²SCAN can give a metal moments that are too large, or that the real one lacks, and can choose the wrong order."], "values": {"formation_energy_eV_per_atom": -0.455, "energy_above_hull_meV_per_atom": 33, "cohesive_energy_eV_per_atom": 4.53, "band_gap_eV": 0.0, "states_at_fermi_level_per_eV_per_atom": 0.56, "unenhanced_sommerfeld_coefficient_mJ_per_K2_per_mol_of_atoms": 1.32, "density_g_per_cm3": 6.26, "volume_Å3_per_atom": 18.61, "magnetic_order": "antiferromagnetic", "kind_of_order_is_decided_in_this_method": true, "net_moment_μB_per_formula_unit": 0.0, "formation_energy_with_spin_orbit_eV_per_atom": -0.455, "band_gap_with_spin_orbit_eV": 0.0, "states_at_fermi_level_with_spin_orbit_per_eV_per_atom": 0.56, "dimensions_of_bonding": 3, "is_polar": false, "nearest_neighbours_Å": {"Fe–Fe": 2.41, "Ti–Fe": 2.56, "Ti–Sb": 2.85}, "neighbours": {"Ti": "2 Fe at 2.56 Å (56° apart), 4 Sb (1 at 2.85, 1 at 2.90 and 2 at 2.97 Å) and 7 Ti at 2.96 to 3.19 Å", "Fe": "2 Fe at 2.41 Å and 8 Ti at 2.56 Å", "Sb": "8 Ti (2 at 2.85, 2 at 2.90 and 4 at 2.97 Å)"}, "shortest_distances_of_other_pairs_Å": {"Sb–Sb": 3.85}, "lowest_mixture_of_other_formulas": [{"formula": "Ti10FeSb5", "space_group": "I422", "share_of_atoms": 0.571, "formation_energy_eV_per_atom": -0.528, "structure_is_from": "the Materials Project"}, {"formula": "Ti5FeSb3", "space_group": "P6_3/mcm", "share_of_atoms": 0.321, "formation_energy_eV_per_atom": -0.508, "structure_is_by_analogy": true}, {"formula": "TiFe2", "space_group": "Fd-3m", "share_of_atoms": 0.107, "formation_energy_eV_per_atom": -0.218, "structure_is_by_analogy": true}], "energy_above_that_mixture_meV_per_atom": 33}, "structure": {"cell": {"a": 10.388, "c": 4.829}, "sites": [["Ti", "16k", 0.0827, 0.2011, 0], ["Fe", "4a", 0, 0, 0.25], ["Sb", "8h", 0.1442, 0.6442, 0]], "relaxed_in": "r²SCAN", "before_relaxation": {"source": "a calculated one, made by putting other elements into a structure from the Materials Project or the Crystallography Open Database and relaxing it with the learned potential PET-OMat", "space_group": "I4/mcm", "cell": {"a": 10.313, "c": 4.914}, "sites": [["Ti", "16k", 0.0807, 0.1964, 0], ["Fe", "4a", 0, 0, 0.25], ["Sb", "8h", 0.1424, 0.6424, 0]]}}, "notes_on_the_results": {"notes": ["The TiFe₂ in the mixture lies 7 meV per atom below a measured form, which is in space group P6_3/mmc (COD 1539904).", "The relaxed crystal is itself among the listed phases, one built by analogy with a form of Ti₄FeBi₂."]}, "run_times": {"relaxation_and_ground_state": ["The learned potential PET-OMat, first guess at the structure, which DFT may not use (14 atoms): 6 s on 4 vCPUs (Intel Xeon).", "r²SCAN single point, 5 runs (14 atoms): from 15 s (180 k-points, light settings) to 64 s (160 k-points, spin-polarised, light settings) on 4 vCPUs (AMD EPYC), summing to 2.7 min.", "r²SCAN single point, 9 runs (spin-polarised): from 18 s (28 atoms, 90 k-points, light settings) to 1.9 min (28 atoms, 96 k-points, light settings) on 16 vCPUs (AMD EPYC), summing to 6.5 min.", "r²SCAN relaxation, 2 runs (spin-polarised): 30 s (14 atoms, 160 k-points, 6 steps) and 30 s (28 atoms, 72 k-points, 5 steps) on 16 vCPUs (AMD EPYC).", "r²SCAN single point (14 atoms, 180 k-points, spin-polarised, light settings): 2.0 min on 4 vCPUs (AMD EPYC).", "r²SCAN single point, 3 runs (spin-polarised, light settings): from 1.7 min (28 atoms, 96 k-points) to 3.3 min (14 atoms, 192 k-points) on 16 vCPUs (AMD EPYC), summing to 7.7 min.", "r²SCAN single point, with its SCF unconverged (14 atoms, 160 k-points, spin-polarised, light settings): 3.8 min on 4 vCPUs (AMD EPYC).", "r²SCAN single point with band energies (28 atoms, 160 k-points, bands at 72 k-points, spin-polarised): 89 s on 16 vCPUs (AMD EPYC).", "r²SCAN single point with density of states (28 atoms, 32 k-points, 256-point k-mesh for the density of states, spin-polarised): 33 s on 16 vCPUs (AMD EPYC).", "r²SCAN+SOC single point with density of states (28 atoms, 32 k-points, 256-point k-mesh for the density of states): 2.2 min on 16 vCPUs (AMD EPYC).", "Together these used 5.8 vCPU-hours."]}}